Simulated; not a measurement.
{"formula": "Y2Si2O7", "space_group": "P-1", "property": "electronic permittivity and Born charges", "method": {"name": "HSE06 perturbation theory, with the ions held, on the structure from r²SCAN", "program": "dft", "known_error": "In our tests of HSE06 on 19 crystals without moments, the electronic permittivity was typically 2% from the measured one, and at worst 35% too low."}, "notes": ["The indices and the reflectance, at normal incidence, hold well below the gap and above the vibrations, and the polarisability is by Clausius and Mossotti's relation. A single permittivity is a mean over directions, and the single index and the reflectance follow from the mean electronic permittivity. The principal indices are listed lowest first, and the birefringence is their spread.", "Tensors have x along a and y in the plane of a and b, and a Born tensor is that of the atom at its site's listed position, with a row for each direction of the field. An element's sites are numbered in the structure's order.", "The structure's stability wasn't tested in HSE06.", "The remaining notes are on the crystal's structure and ground state.", "A real form can lie above another if it is made at high pressure or temperature. DFT can also misrank two forms, as r²SCAN puts rutile above anatase, and hcp Co above bcc.", "The gap in r²SCAN is typically 20 to 30% too narrow, by our tests."], "caution": "The crystal's structure or ground state is in some doubt; see the notes after the results.", "structure": {"cell": {"a": 6.608, "b": 6.637, "c": 12.031, "alpha": 94.32, "beta": 91.03, "gamma": 91.83}, "sites": [["Y", "2i", 0.0496, 0.328, 0.1155], ["Y", "2i", 0.1168, 0.0909, 0.3584], ["Y", "2i", 0.3278, 0.8264, 0.1086], ["Y", "2i", 0.3693, 0.219, 0.6332], ["Si", "2i", 0.1442, 0.6262, 0.3808], ["Si", "2i", 0.1549, 0.1486, 0.8844], ["Si", "2i", 0.3775, 0.7251, 0.5947], ["Si", "2i", 0.4882, 0.6659, 0.8247], ["O", "2i", -0.0001, 0.6671, 0.0816], ["O", "2i", 0.0026, 0.9858, 0.8145], ["O", "2i", 0.0372, 0.2283, 0.5753], ["O", "2i", 0.0738, 0.4176, 0.3122], ["O", "2i", 0.2274, 0.9041, 0.6233], ["O", "2i", 0.2318, 0.0841, 0.0041], ["O", "2i", 0.288, 0.7811, 0.3136], ["O", "2i", 0.2863, 0.5741, 0.4897], ["O", "2i", 0.3003, 0.7058, 0.9057], ["O", "2i", 0.3478, 0.212, 0.8141], ["O", "2i", 0.3548, 0.488, 0.1261], ["O", "2i", 0.3823, 0.1373, 0.2114], ["O", "2i", 0.402, 0.569, 0.6947], ["O", "2i", 0.4142, 0.1732, 0.447]], "relaxed_in": "r²SCAN", "starting_structure": "a measured one from the Crystallography Open Database"}, "values": {"electronic_permittivity": 3.17, "refractive_index": 1.78, "principal_refractive_indices": [1.767, 1.777, 1.799], "birefringence": 0.032, "reflectance_below_the_gap": 0.079, "electronic_polarisability_Å3_per_formula_unit": 13.2, "electronic_permittivity_tensor": [[3.19, 0.02, 0.05], [0.02, 3.16, 0.01], [0.05, 0.01, 3.16]], "born_charges_e": [{"site": "Y1", "mean": 3.74, "tensor": [[3.83, 0.08, 0.28], [0.1, 3.83, 0.04], [0.16, 0, 3.57]]}, {"site": "Y2", "mean": 3.77, "tensor": [[3.96, 0.1, 0.1], [0.11, 3.67, -0.02], [0.14, 0.01, 3.66]]}, {"site": "Y3", "mean": 3.83, "tensor": [[3.65, -0.19, 0.29], [-0.17, 4.17, 0.01], [0.37, -0.08, 3.67]]}, {"site": "Y4", "mean": 3.9, "tensor": [[3.84, 0.23, 0.18], [0.18, 3.75, -0.02], [0.1, 0.07, 4.11]]}, {"site": "Si1", "mean": 3.25, "tensor": [[3.13, -0.14, -0.02], [0.13, 3.52, 0.32], [0.14, 0.12, 3.1]]}, {"site": "Si2", "mean": 3.22, "tensor": [[3.46, 0.1, -0.11], [0.03, 2.89, 0.16], [-0.17, 0.09, 3.32]]}, {"site": "Si3", "mean": 3.32, "tensor": [[3.33, 0.02, 0.14], [-0.13, 3.21, -0.11], [0.07, 0.02, 3.43]]}, {"site": "Si4", "mean": 3.3, "tensor": [[3.52, 0, -0.15], [-0.07, 3.06, -0.14], [-0.11, -0.01, 3.31]]}, {"site": "O1", "mean": -2.07, "tensor": [[-1.99, 0.28, -0.08], [0.35, -2.37, -0.08], [-0.07, -0.08, -1.84]]}, {"site": "O2", "mean": -2.09, "tensor": [[-1.9, -0.35, -0.4], [-0.37, -2.12, -0.29], [-0.41, -0.23, -2.26]]}, {"site": "O3", "mean": -2.03, "tensor": [[-2.52, 0.33, 0.13], [0.22, -1.91, -0.08], [0.13, -0.08, -1.66]]}, {"site": "O4", "mean": -2.0, "tensor": [[-1.31, -0.09, -0.06], [-0.13, -2.66, -0.4], [-0.12, -0.42, -2.03]]}, {"site": "O5", "mean": -1.99, "tensor": [[-2.4, 0.19, 0.12], [0.17, -2.23, -0.13], [0.17, -0.2, -1.35]]}, {"site": "O6", "mean": -2.02, "tensor": [[-1.7, 0.37, -0.18], [0.37, -1.96, 0.28], [-0.13, 0.28, -2.39]]}, {"site": "O7", "mean": -2.04, "tensor": [[-2.21, -0.07, 0.13], [-0.1, -2.02, 0.2], [0.13, 0.33, -1.88]]}, {"site": "O8", "mean": -1.9, "tensor": [[-1.69, -0.05, -0.62], [-0.02, -1.6, -0.1], [-0.63, -0.14, -2.4]]}, {"site": "O9", "mean": -2.01, "tensor": [[-2.66, 0.04, 0.44], [0.05, -1.35, -0.18], [0.42, -0.17, -2.01]]}, {"site": "O10", "mean": -2.08, "tensor": [[-2.41, -0.21, 0.32], [-0.18, -1.35, 0.22], [0.31, 0.3, -2.5]]}, {"site": "O11", "mean": -2.04, "tensor": [[-2.24, 0.18, -0.25], [0.17, -2.56, 0.24], [-0.28, 0.23, -1.33]]}, {"site": "O12", "mean": -2.01, "tensor": [[-1.93, -0.38, 0.11], [-0.39, -2.31, 0.02], [0.06, -0.03, -1.79]]}, {"site": "O13", "mean": -1.98, "tensor": [[-1.32, -0.1, -0.39], [-0.01, -2.16, 0.03], [-0.32, 0.01, -2.46]]}, {"site": "O14", "mean": -2.08, "tensor": [[-2.45, -0.37, 0.03], [-0.33, -1.52, 0.02], [0.02, -0.03, -2.27]]}]}, "measured": ["Measured on Y2Si2O7 (phase not stated): refractive index 1.731 (at 589 nm, least principal value).", "Measured on Y2Si2O7 (phase not stated): refractive index 1.744 (at 589 nm, greatest principal value)."], "ground_state": {"method": "r²SCAN", "program": "dft", "energy_above_hull_meV_per_atom": 7, "magnetic_order": "none"}, "notes_on_the_results": {"notes": ["The remaining notes are on the crystal's structure and ground state.", "The crystal lies 7 meV per atom above another structure of this formula, a measured one (COD 2013549) in space group C2/m."]}, "run_times": {"this_property": ["HSE06 single point (44 atoms, 9 k-points): 20 s on 16 vCPUs (AMD EPYC).", "HSE06 DFPT permittivity and Born charges with their ground state (44 atoms, 9 k-points, further k-points of its own for the field's response): 2.1 min on 32 vCPUs (AMD EPYC).", "Together these used 71 vCPU-minutes."]}}